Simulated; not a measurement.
{"step": "SiCl4* → SiCl3* + Cl*", "covered_by": "PF3*, 2 in the cell, or 1.7 a nm²", "face": "NiSi₂(111)", "about": "Part of a network of reactions for the thermal atomic layer deposition of NiSi2 on itself. The slab was cut from the crystal at rev-vdW-DF2's lattice (a = 5.437 Å), and is 10.9 Å thick, with its lowest 50% of atoms held and Si outermost. In rev-vdW-DF2 it had the lowest surface energy of 18 endings of 9 low-index faces that aren't polar, each in its smallest cell, at chemical potentials midway between those of the film's equilibria with its two neighbouring solids. In rev-vdW-DF2's tests of this slab with Cl, CO and an adatom, a finer k-mesh than the energies' moved an energy of adsorption by up to 0.02 eV (2.5%), a wider cell (where the site was the same) by 0.009 eV (1.1%), and more held layers by 0.01 eV (1.2%), where the percentages are of those energies' mean size.", "method": "Plane-wave PAW DFT in our DFT code. rev-vdW-DF2 made the structures and vibrations, from starts that learned potentials proposed, and r²SCAN+rVV10, optB88-vdW and RPBE are single points on those structures. optB88-vdW is close kin to rev-vdW-DF2, so their agreement shows little. RPBE has no dispersion, so it binds large fragments too weakly, to the slab and to each other. A star marks what is adsorbed. Energies are electronic, with no zero-point energy unless they say so. PET-MAD ran with D3 dispersion. The slab is Ni36Si72, with its lowest 54 atoms held, in a cell of 1.15 nm² by 30 Å, with a dipole correction. Its k-mesh is 2×2 shifted for structures and 3×3 shifted for energies, which are extrapolated from a Gaussian smearing of 0.2 eV. Each energy had a search for lower electronic states. rev-vdW-DF2's also tested for a magnet, and the other methods have spin only where it found one. In a bond or a structure the slab's atoms are marked (s) and the layer's (l), and z is from the slab's highest atom under the layer alone. Atoms count as bonded within 1.22 times the sum of their covalent radii plus 0.1 Å, and hollows of different stacking aren't told apart. Wavenumbers are with the slab held still, so by the reduced mass the stretch of a bond to one of its atoms is too low, by up to about half where that atom is much the lighter. The layer is held still too, so the stretch of a heavy atom's bond to one of its light atoms can be several times too low. The layer's copies are spectators, and whatever the equation names is added to them. Every structure has that same count, which stay whole on the slab but are arranged anew, and its energy is taken against the layer alone, as its own search arranged it, which needn't be the lowest way. What is added can squeeze the spectators into the rest of a small cell, which can cost more than on a wide face at this coverage. Only a metal atom that is added, bare or in a complex, may bond to spectators, and not if one of its ligands is their like. Any other bond to one counts as another species, and so as another step. Whether such a layer would form, or last at a process's temperature, isn't tested here. Each reactant and product is at its lowest found, in a cell of its own with the whole layer. But SiCl4* was sought by landing the free molecule, so a lower form may lie behind a barrier. A path may pass through such a form, and the values still count from the given one.", "the_layer_alone_in_rev-vdW-DF2": {"copies_by_their_bonds": {"P to 1 Si": 2}}, "search": "The learned potential PET-MAD began 18 scans and 40 guesses with the bonds half made, tried tops in 64 further arrangements of the spectators, and refined the lowest. DFT tried 2 of its lowest paths, and a lower one may exist. Moves between sites, of the spectators too, are taken to be faster than the step.", "known_errors": ["Against 15 barriers of small molecules on Ru, Rh, Ir and NiAl, derived from measurements (three are those of functionals that match molecular beams, one of them RPBE), the mean absolute error was 0.41 eV (46% of the mean size) in rev-vdW-DF2, 0.50 (55%) in r²SCAN+rVV10, 0.35 (39%) in optB88-vdW and 0.16 (18%) in RPBE. On average rev-vdW-DF2 put the 7 from the gas 0.56 eV (77%) too low, the 5 splittings on the surface 0.29 eV (31%) too low and the 3 recombinations 0.28 eV (22%) too high. In rev-vdW-DF2, 29 differences between them of over 0.2 eV (0.87 on average) were 58% off, and 86% had the right sign. So rev-vdW-DF2 missed our pass mark (0.2 eV and 25%, with differences under 50% off and 85% right in sign). RPBE met it. Trends between faces are barely tested. No measured case had a halogen, a precursor or a large ligand, or was on Mo or a silicide.", "That check is of clean faces. Among spectators only two values were checked, water's binding among O on Ru and CO's barrier to burning among O on Rh (with 0.44 of a layer, against the measured 0.5), and the mean absolute error was 0.18 eV (20% of the mean size) in rev-vdW-DF2, 0.33 (37%) in r²SCAN+rVV10, 0.18 (21%) in optB88-vdW and 0.27 (30%) in RPBE. These are too few for a pass.", "A lower arrangement may exist. A fragment that is no step's reactant has seldom had such a start.", "Of 161 random states and tops on covered faces, a search twice as long from another seed found one lower by over 0.1 eV for 29 (18%), by 1.12 eV at most, and only a higher one for 25. It found one for 1 of the 2 that had none.", "In 14 random cases with no spin in the narrower cells, VASP's r²SCAN+rVV10 gave the saddles' heights over their two ends within 0.008 eV of this program's on average (1.0% of their mean size), and 0.04 eV at worst."], "outcome": "On the lowest proposed path DFT couldn't converge this step's saddle, so the barrier is only an estimate, which may be too high or too low. The top is no stationary point: DFT relaxed it with its reacting coordinates held where PET-MAD's path was highest, and with springs on any other bond within the adsorbate that was about to part. Its distances from the slab were held too, as a first relaxation slid away from that point or was otherwise unsound. ", "top_above_the_reactants_eV": {"clean": {"rev-vdW-DF2": 0.61, "r²SCAN+rVV10": 0.79, "optB88-vdW": 0.62, "RPBE": 1.05}}, "top_above_the_free_molecule_eV": {"clean": {"rev-vdW-DF2": 0.21, "r²SCAN+rVV10": 0.37, "optB88-vdW": 0.1, "RPBE": 1.28}}, "in_rev-vdW-DF2": {"apart": {"SiCl4*": "it lies clear of the slab", "Cl*": "Cl to 1 Si"}, "at_the_top": {"bonds_to_the_slab_Å": {"Si2–Si(s)": [2.5]}, "own_bonds_Å": {"Cl1–Si2": 2.11, "Si2–Cl3": 2.22, "Si2–Cl4": 2.13, "Si2–Cl5": 2.19}, "bader_charge_e": -0.58, "bader_charges_e": {"Cl1": -0.71, "Si2": 2.26, "Cl3": -0.7, "Cl4": -0.72, "Cl5": -0.71}, "work_function_eV": {"the_layer_alone": 4.33, "with_it": 5.36}, "wavenumbers_cm-1": "45i 27 34 36 78 91 127 135 192 211 230 267 381 442 469", "to_the_nearest_spectators_Å": ["Cl5–F(l) 4.30", "Cl3–P(l) 4.48"], "structure_Å": "Cl1 0.00 0.00 4.70; Si2 -0.32 -0.20 2.62; Cl3 -0.60 1.99 2.46; Cl4 -2.17 -1.26 2.74; Cl5 1.40 -1.55 2.47; Si(s) -0.33 -0.20 0.11; F(l) -0.38 -5.44 3.00; P(l) -0.26 6.45 2.30"}}, "notes": ["In RPBE the reactant lies above the free molecule at this structure, so barriers and rates from that state mean little there."], "doubts": ["The barrier to getting through the layer from the gas has no estimate here, and may be what limits this step.", "Some of these results are doubtful; see the notes after them."], "notes_on_the_results": {"doubts": ["In rev-vdW-DF2 2 of 4 starts of Cl* didn't stay as they were. The lowest of those bonded to a spectator, or changed or pushed off one, 0.32 eV below the given state, which may be short-lived."]}, "run_times": ["a search for a fragment's layers with the learned potential PET-MAD (144 atoms): 3,262 s on 16 vCPUs (AMD EPYC).", "anneals by molecular dynamics, and relaxations with a learned potential, and not DFT (116 atoms): 118 s on one shared H100.", "relaxations with a learned potential, and not DFT (116 atoms): 2 s on one shared H100.", "rev-vdW-DF2 relaxation of a slab in our DFT code, 4 runs (116 atoms): 98 to 170 s each on 16 vCPUs (AMD EPYC).", "rev-vdW-DF2 single point on a slab in our DFT code, with a search for lower electronic states, 4 runs (116 to 121 atoms): 29 to 638 s each on 16 vCPUs (AMD EPYC, Intel Xeon).", "a search for a fragment's poses with the learned potential PET-MAD (113 atoms): 900 s on 16 vCPUs (AMD EPYC).", "a search for a step's saddles with the learned potential PET-MAD, 2 runs (113 to 121 atoms): 2,037 to 3,546 s each on 16 vCPUs (AMD EPYC, Intel Xeon).", "a search for a fragment's poses among spectators with the learned potential PET-MAD (121 atoms): 517 s on 16 vCPUs (Intel Xeon).", "rev-vdW-DF2 search for a saddle and its ends in our DFT code, with the learned potential PET-MAD choosing the steps, 2 runs (121 atoms): 1,597 to 2,209 s each on 16 vCPUs (AMD EPYC, Intel Xeon).", "r²SCAN+rVV10 single point on a slab in our DFT code, with a search for lower electronic states, 2 runs (116 to 121 atoms): 179 to 358 s each on 16 vCPUs (AMD EPYC, Intel Xeon).", "optB88-vdW single point on a slab in our DFT code, with a search for lower electronic states, 2 runs (116 to 121 atoms): 108 to 109 s each on 16 vCPUs (Intel Xeon).", "RPBE single point on a slab in our DFT code, with a search for lower electronic states, 2 runs (116 to 121 atoms): 81 to 116 s each on 16 vCPUs (Intel Xeon).", "rev-vdW-DF2 relaxation of a held top in our DFT code, with the learned potential PET-MAD choosing the steps, 2 runs (121 atoms): 143 to 480 s each on 16 vCPUs (AMD EPYC, Intel Xeon).", "rev-vdW-DF2 force constants of an adsorbate by finite differences in our DFT code (121 atoms): 747 s on 16 vCPUs (Intel Xeon)."]}